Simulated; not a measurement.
{"formula": "Zr4FeRh", "space_group": "P4/mcc", "property": "magnetic ground state among collinear orders", "method": {"name": "r²SCAN", "program": "dft", "known_error": "On metals of V to Ni other than oxides and halides in our tests, it told rightly whether a magnet has a net moment or is an antiferromagnet in 82 of 96, made strong magnets' net moments 14% too large on average, and gave moments to 13 of 22 that have no magnetic order. Its competing phases and elements may have used any of our builds. Put on one zero, their energies agreed within 0.13 meV per atom in nine of ten, but about one magnetic run in fifty ended in another state."}, "notes": ["The moments are spins alone, and a site's is that within a sphere whose radius is about 0.4 of its atom's shortest bond.", "r²SCAN puts the magnetic metals Cr, Fe and Co too low in energy beside many of their compounds, so one that has been made can seem unstable, most of all where that element is among its competing phases.", "Plain r²SCAN's moments in the antiferromagnetic metals that we tested were about right where the measured ones are large, but 1 to 2 μB too high where those are about 2 μB or less. Plain r²SCAN also gives moments, small or large, to many metals that have no magnetic order."], "caution": "Some of these results are doubtful; see the notes after them.", "values": {"magnetic_order": "antiferromagnetic", "kind_of_order_is_decided_in_this_method": true, "net_moment_μB_per_formula_unit": 0.0, "site_moments_μB": {"Fe": [1.55, -1.55]}, "list_of_orders": [{"order": "the ground state's order (spins opposed in all of the Fe–Fe pairs at 2.87 Å and all at 6.39 Å)", "energy_meV_per_magnetic_atom": -38}, {"order": "spins opposed in all of the Fe–Fe pairs at 2.87 Å and none at 6.39 Å", "energy_meV_per_magnetic_atom": -17.6}, {"order": "spins opposed in all of the Fe–Fe pairs at 2.87 Å and half at 6.39 Å", "energy_meV_per_magnetic_atom": -17.2}, {"order": "spins opposed in half of the Fe–Fe pairs at 2.87 Å and all at 6.39 Å", "energy_meV_per_magnetic_atom": -11.7}, {"order": "parallel spins", "energy_meV_per_magnetic_atom": 0}]}, "structure": {"cell": {"a": 6.388, "c": 5.731}, "sites": [["Zr", "8m", 0.1687, 0.3189, 0], ["Fe", "2a", 0, 0, 0.25], ["Rh", "2c", 0.5, 0.5, 0.25]], "relaxed_in": "r²SCAN", "starting_structure": "a calculated one from the Alexandria database"}, "ground_state": {"method": "r²SCAN", "program": "dft", "energy_above_hull_meV_per_atom": 53}, "notes_on_the_results": {"notes": ["By their coarse meshes of k-points, the list's energies can be several meV off.", "Spins are opposed in all of the Fe–Fe pairs at 2.87 Å. The spins form alternating (112) layers, 2.4 Å apart.", "This is the lowest state found from 23 collinear starts. The list's distances and energies, per Fe, are from rougher runs with fewer k-points, on one structure close to the final one. With the two compared states relaxed and with the full k-points, this state lies 12.8 meV per Fe below parallel spins. The list leaves out further states, from −3.3 up."]}}